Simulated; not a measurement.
{"property": "hyperfine couplings of a paramagnetic defect, as ESR and ENDOR would see them", "host": "polar orthorhombic HfO₂", "formula": "HfO2", "defect": "F on a site of O next to Si on a site of Hf", "symbol": "F_O–Si_Hf", "charge": 0, "spin_S": "1/2", "lies_on": "site 1 of O's 2 kinds (3 Hf at a mean 2.10 Å in the crystal)", "method": "Every coupling is calculated by DFT, and not measured, in the plane-wave PAW program VASP 6.6.1 (a patched build), with the tensors as in Szász, Hornos, Marsman and Gali (Phys. Rev. B 88, 075202). Each is under its method's name: the screened hybrid HSE06; DD-PBE0, an unscreened hybrid with a share of 1/ε∞ = 0.212 of exact exchange (with ε∞ from r²SCAN in our DFT code); the meta-GGA r²SCAN; or the GGA PBEsol. With less exact exchange a trapped carrier tends to spread further. The cell has 144 sites, on r²SCAN's lattice from our DFT code, with the Γ point alone, a cutoff of 400 eV and the PAW files F, Hf_sv, O and Si_GW. The starting structure and the spin came from an earlier search over sites, shapes and spins, in r²SCAN and HSE06 in our DFT code. HSE06 relaxed it at that spin, aiming at forces under 0.05 eV/Å. Each method was then made self-consistent at that one structure and spin, from HSE06's orbitals. The contact term includes VASP's perturbative term for the core's polarisation at F and O, which VASP finds with a GGA's potential in every method. It leaves out the frozen core's polarisation at Hf and Si. No quadrupole coupling is given for Hf, as the field gradient there depends too much on the PAW file or on spin–orbit coupling. The calculation is scalar-relativistic, with no spin–orbit coupling, and so has no g shift and no orbital term. It has no vibrations either. Nuclear spins, moments and abundances are from EasySpin's table, after Stone (IAEA INDC(NDS)-0658 and 0650).", "lab_check": "For nuclei other than transition-metal guests' own, the method passed its check against 73 measured couplings of 45 centres: HSE06's median error in a coupling's size was 7%, with 65 within 30%. DD-PBE0's was 7%, r²SCAN's 10% and PBEsol's 19%. HSE06's median error in 16 measured quadrupole couplings' sizes was 8%, and 58 of 71 centres had the point group of their source's model. Signs weren't checked, and many of the measured values were read from abstracts or from others' tables. Another 8 measured centres have no finished calculation.", "known_error": "In tests in HSE06 on a few centres, the largest coupling of the atom with the most spin changed by up to 7% in a cell twice as large (5 centres, in SiC, AlN, Si₃N₄ and HfO₂), by up to 3% with a higher cutoff and finer grids (9 centres), and by under 1% when relaxed further (10). In the first two of those tests, weaker couplings changed by up to 11% and 6%. All of those were at the Γ point. For five more centres in smaller cells of InGaZnO₄, In₂O₃ and ZnO, three of them at a mean-value point, the higher cutoff and finer grids changed none by over 4%. In narrower gaps the spin reaches further, and the errors are larger: for Se⁺ in Si, in PBEsol, 512 sites on a mesh changed the nearest Si's coupling by about 20%, and a weaker one by over a factor of two. Each PAW file was tested on a few small radicals or free ions, against all-electron X2C in PySCF in the same functional, with the coupling's operator by our own code. Each isotope below has VASP's error in a for the worst test with s-like spin, and for the worst with pure p or d spin, whose a comes from polarisation alone, where there was such a test. Those errors are percentages of the all-electron HSE06 value, and a positive one lies on the side away from zero. With p or d spin, much of r²SCAN's and PBEsol's difference from HSE06 in a is this error in the core's treatment, so b and the atoms' spins compare the functionals more fairly. The field gradients weren't tested in that way. Quadrupole couplings of B, Zn, Ga, Ge and In may be somewhat off. Searching 61 defects again, with three times the random moves, found a lower state at 7 of their 183 stable charges (4%).", "definitions": "Couplings are for H = S·A·I, with the state's whole spin S, and include the sign of the isotope's magnetic moment. The isotropic part a is the contact term. The axial part b is half of the dipolar principal value of largest size, so an axial tensor has a + 2b along its axis and a − b across it. At g = 2, 28.0 MHz splits a line by 1 mT. Vzz is the electric field gradient's principal value of largest size, and η is |Vxx − Vyy|/|Vzz|. In the methods other than HSE06, b and Vzz are from the principal values whose axes lie nearest to HSE06's. An atom's spin is the net spin, in electrons, of all the space that is nearer to it than to any other atom, so a vacancy's is shared among its neighbours. The parts by angular momentum are those within its PAW sphere, which misses much of a diffuse orbital and can take in some of a neighbour's. Places are in Å from the defect's middle. They and the axes are in the Cartesian frame of the primitive cell below. A small v is a vacancy.", "notes": ["In the search this charge was never the lowest, at any Fermi level in the gap, so it would be seen only out of equilibrium, as after light or irradiation.", "In the search for starts this host's cell held electrons even around isovalent Zr, so a weakly held electron may be partly the host's own."], "structure_in_HSE06": {"in_words": "One F lies on a 3-fold site of O, with 2 Hf at 2.07 to 2.17 Å, 1 O at 2.60 Å and 1 Si at 2.63 Å. One Si lies 0.57 Å from a 7-fold site of Hf, with 3 O at 1.69 to 1.72 Å. Those two atoms are 2.63 Å apart.", "atoms_as_element_x_y_z_spin": ["F 1.09 -0.40 -0.61 0.04", "Si -1.09 0.40 0.61 0.60", "O -1.66 -0.92 -0.28 0.07", "O -0.33 -0.32 1.95 0.04", "O -2.18 1.47 1.41 0.05", "Hf 1.90 -2.10 0.25 0.00", "Hf 1.50 0.78 -2.38 0.00", "O 0.48 2.11 1.55 0.05", "O 3.60 -1.05 -0.47 0.00", "O -2.50 1.81 -1.15 0.03", "O 0.27 -2.94 -1.02 0.00", "O 0.48 2.20 -1.20 0.05", "O -0.24 -0.29 -3.01 0.00", "O 2.94 1.59 -1.05 0.00", "O -2.92 -1.06 2.11 0.00", "O 2.39 -0.98 -3.05 0.00", "O 2.34 -0.99 1.99 0.00"]}, "spin_on_all_atoms_by_element": {"HSE06": {"F": 0.04, "Hf": 0.04, "O": 0.32, "Si": 0.6}, "DD-PBE0": {"F": 0.04, "Hf": 0.04, "O": 0.32, "Si": 0.59}, "r²SCAN": {"F": 0.04, "Hf": 0.05, "O": 0.31, "Si": 0.6}, "PBEsol": {"F": 0.04, "Hf": 0.07, "O": 0.33, "Si": 0.56}}, "isotopes": {"²⁹Si": {"I": "1/2", "γ/2π_MHz/T": -8.465, "natural_abundance_percent": 4.6832, "tests_on_radicals": {"with s-like spin": {"all_electron_a_in_HSE06_MHz": -416, "VASP's_error_percent": {"HSE06": 1, "r²SCAN": -5, "PBEsol": 2}}, "with pure p spin": {"all_electron_a_in_HSE06_MHz": -145, "VASP's_error_percent": {"HSE06": 3, "r²SCAN": -15, "PBEsol": 8}}, "VASP's_error_in_b_in_HSE06_percent": -1}}, "¹⁹F": {"I": "1/2", "γ/2π_MHz/T": 40.078, "natural_abundance_percent": 100.0, "tests_on_radicals": {"with s-like spin": {"all_electron_a_in_HSE06_MHz": 999, "VASP's_error_percent": {"HSE06": -1, "r²SCAN": 7, "PBEsol": 0}}, "with pure p spin": {"all_electron_a_in_HSE06_MHz": 153, "VASP's_error_percent": {"HSE06": 32, "r²SCAN": 205, "PBEsol": 59}}, "VASP's_error_in_b_in_HSE06_percent": 1}}, "¹⁷O": {"I": "5/2", "γ/2π_MHz/T": -5.774, "Q_barn": -0.0256, "natural_abundance_percent": 0.038, "tests_on_radicals": {"with s-like spin": {"all_electron_a_in_HSE06_MHz": -275, "VASP's_error_percent": {"HSE06": 3, "r²SCAN": 15, "PBEsol": 6}}, "with pure p spin": {"all_electron_a_in_HSE06_MHz": -58.8, "VASP's_error_percent": {"HSE06": 5, "r²SCAN": 69, "PBEsol": 19}}, "VASP's_error_in_b_in_HSE06_percent": 2}}, "¹⁷⁷Hf": {"I": "7/2", "γ/2π_MHz/T": 1.728, "Q_barn": 3.37, "natural_abundance_percent": 18.6, "tests_on_radicals": {"with pure d spin": "none", "with s-like spin": {"all_electron_a_in_HSE06_MHz": 511, "VASP's_error_percent": {"HSE06": 10, "r²SCAN": 10, "PBEsol": 12}}, "VASP's_error_in_b_in_HSE06_percent": -7}}}, "about_the_shells": "No symmetry was imposed on the runs. The approximate point group has those of the crystal's operations that keep the nearby atoms within 0.07 Å (0.2 Å in a flexible network, if its bonds match), and the main spins and their couplings within 15%, in HSE06 or on a mesh if one was run. Spins and tensors are averaged over it, since the supercell and its k-point often have less symmetry than the defect. Where they split like nuclei by more than that, the group found is too low. A shell is the nuclei of one element that lie about as far from the defect's middle and whose principal values match within about 5% of the largest, by symmetry or by chance. Its values are their mean, and its place, neighbours and axis are those of one of them. Only the defect's own atoms, those with the most spin and the most strongly coupled are given, and none that lies nearly as close to the defect's image in the next cell. The values are for one frozen structure, whose spin can be gathered on fewer atoms than ESR finds. A real centre that hops or tunnels between like distortions shows their average, and one on another of the host's sites may differ.", "approximate_point_group": "C1", "shells": [{"nucleus": "²⁹Si", "count": 1, "role": "the defect's own and the one with the most spin in HSE06", "place_Å": "-1.09 0.40 0.61", "neighbours": "3 O at 1.69 to 1.72 Å", "spin_on_each_atom": {"HSE06": 0.599, "DD-PBE0": 0.595, "r²SCAN": 0.599, "PBEsol": 0.556}, "spin_in_its_sphere_in_HSE06": {"s": 0.18, "p": 0.165, "d": 0.013}, "isotropic_a_MHz": {"HSE06": -1702, "DD-PBE0": -1695, "r²SCAN": -1692, "PBEsol": -1610}, "axial_b_MHz": {"HSE06": -58.0, "DD-PBE0": -57.3, "r²SCAN": -57.4, "PBEsol": -51.3}, "principal_values_in_HSE06_MHz": [-1818, -1646, -1643], "axis_of_b_in_HSE06": "-0.58 -0.55 0.60"}, {"nucleus": "¹⁹F", "count": 1, "role": "the defect's own", "place_Å": "1.09 -0.40 -0.61", "from_the_nearest_atom_with_the_most_spin_Å": 2.63, "neighbours": "2 Hf at 2.07 to 2.17 Å", "spin_on_each_atom": {"HSE06": 0.04, "DD-PBE0": 0.04, "r²SCAN": 0.039, "PBEsol": 0.04}, "spin_in_its_sphere_in_HSE06": {"s": 0.002, "p": 0.011}, "isotropic_a_MHz": {"HSE06": 241, "DD-PBE0": 241, "r²SCAN": 253, "PBEsol": 237}, "core's_part_of_a_in_HSE06_MHz": -14.4, "axial_b_MHz": {"HSE06": 29.2, "DD-PBE0": 29.3, "r²SCAN": 30.4, "PBEsol": 27.8}, "principal_values_in_HSE06_MHz": [300, 213, 212], "axis_of_b_in_HSE06": "0.80 -0.48 -0.35"}, {"nucleus": "¹⁷O", "count": 1, "place_Å": "-1.66 -0.92 -0.28", "from_the_nearest_atom_with_the_most_spin_Å": 1.69, "neighbours": "1 Si at 1.69 Å and 2 Hf at 2.17 to 2.34 Å", "spin_on_each_atom": {"HSE06": 0.071, "DD-PBE0": 0.071, "r²SCAN": 0.069, "PBEsol": 0.071}, "spin_in_its_sphere_in_HSE06": {"s": 0.009, "p": 0.049}, "isotropic_a_MHz": {"HSE06": -80.3, "DD-PBE0": -80.0, "r²SCAN": -81.4, "PBEsol": -77.9}, "core's_part_of_a_in_HSE06_MHz": 7.53, "axial_b_MHz": {"HSE06": -11.1, "DD-PBE0": -11.1, "r²SCAN": -11.0, "PBEsol": -10.5}, "principal_values_in_HSE06_MHz": [-103, -69.6, -68.8], "axis_of_b_in_HSE06": "0.47 0.88 0.04", "quadrupole_coupling_eQVzz/h_MHz": {"HSE06": -3.92, "DD-PBE0": -3.89, "r²SCAN": -3.75, "PBEsol": -3.65}, "η_in_HSE06": 0.8}, {"nucleus": "¹⁷O", "count": 1, "place_Å": "-2.18 1.47 1.41", "from_the_nearest_atom_with_the_most_spin_Å": 1.72, "neighbours": "1 Si at 1.72 Å and 3 Hf at 2.27 to 2.33 Å", "spin_on_each_atom": {"HSE06": 0.053, "DD-PBE0": 0.053, "r²SCAN": 0.051, "PBEsol": 0.053}, "spin_in_its_sphere_in_HSE06": {"s": 0.006, "p": 0.035}, "isotropic_a_MHz": {"HSE06": -58.0, "DD-PBE0": -58.0, "r²SCAN": -59.1, "PBEsol": -59.2}, "core's_part_of_a_in_HSE06_MHz": 5.45, "axial_b_MHz": {"HSE06": -8.08, "DD-PBE0": -8.08, "r²SCAN": -7.84, "PBEsol": -7.49}, "principal_values_in_HSE06_MHz": [-74.2, -50.0, -49.9], "axis_of_b_in_HSE06": "0.68 -0.28 -0.67", "quadrupole_coupling_eQVzz/h_MHz": {"HSE06": -2.97, "DD-PBE0": -2.95, "r²SCAN": -2.87, "PBEsol": -2.76}, "η_in_HSE06": 0.71}, {"nucleus": "¹⁷O", "count": 1, "place_Å": "-0.33 -0.32 1.95", "from_the_nearest_atom_with_the_most_spin_Å": 1.7, "neighbours": "1 Si at 1.70 Å and 2 Hf at 2.10 to 2.23 Å", "spin_on_each_atom": {"HSE06": 0.04, "DD-PBE0": 0.04, "r²SCAN": 0.038, "PBEsol": 0.04}, "spin_in_its_sphere_in_HSE06": {"s": 0.005, "p": 0.027}, "isotropic_a_MHz": {"HSE06": -40.9, "DD-PBE0": -40.9, "r²SCAN": -41.6, "PBEsol": -40.4}, "core's_part_of_a_in_HSE06_MHz": 4.13, "axial_b_MHz": {"HSE06": -6.24, "DD-PBE0": -6.24, "r²SCAN": -6.02, "PBEsol": -5.81}, "principal_values_in_HSE06_MHz": [-53.4, -34.8, -34.6], "axis_of_b_in_HSE06": "-0.04 -0.44 0.90", "quadrupole_coupling_eQVzz/h_MHz": {"HSE06": -3.22, "DD-PBE0": -3.2, "r²SCAN": -3.14, "PBEsol": -3.01}, "η_in_HSE06": 0.83}, {"nucleus": "¹⁷O", "count": 1, "place_Å": "0.48 2.11 1.55", "from_the_nearest_atom_with_the_most_spin_Å": 2.51, "neighbours": "3 Hf at 2.09 to 2.16 Å", "spin_on_each_atom": {"HSE06": 0.046, "DD-PBE0": 0.046, "r²SCAN": 0.044, "PBEsol": 0.045}, "spin_in_its_sphere_in_HSE06": {"s": 0.004, "p": 0.022}, "isotropic_a_MHz": {"HSE06": -36.0, "DD-PBE0": -35.8, "r²SCAN": -38.8, "PBEsol": -33.2}, "core's_part_of_a_in_HSE06_MHz": 3.4, "axial_b_MHz": {"HSE06": -5.07, "DD-PBE0": -5.07, "r²SCAN": -4.98, "PBEsol": -4.59}, "principal_values_in_HSE06_MHz": [-46.2, -31.0, -30.9], "axis_of_b_in_HSE06": "0.46 0.59 0.67", "quadrupole_coupling_eQVzz/h_MHz": {"HSE06": 1.53, "DD-PBE0": 1.48, "r²SCAN": 1.4, "PBEsol": 1.17}, "η_in_HSE06": 0.69}, {"nucleus": "¹⁷O", "count": 1, "place_Å": "0.48 2.20 -1.20", "from_the_nearest_atom_with_the_most_spin_Å": 3.0, "neighbours": "3 Hf at 2.06 to 2.11 Å", "spin_on_each_atom": {"HSE06": 0.049, "DD-PBE0": 0.048, "r²SCAN": 0.048, "PBEsol": 0.047}, "spin_in_its_sphere_in_HSE06": {"s": 0.003, "p": 0.016}, "isotropic_a_MHz": {"HSE06": -29.1, "DD-PBE0": -28.9, "r²SCAN": -31.7, "PBEsol": -26.8}, "core's_part_of_a_in_HSE06_MHz": 2.36, "axial_b_MHz": {"HSE06": -3.71, "DD-PBE0": -3.71, "r²SCAN": -3.85, "PBEsol": -3.3}, "principal_values_in_HSE06_MHz": [-36.6, -25.5, -25.4], "axis_of_b_in_HSE06": "0.58 0.63 -0.52", "quadrupole_coupling_eQVzz/h_MHz": {"HSE06": 1.53, "DD-PBE0": 1.49, "r²SCAN": 1.43, "PBEsol": 1.25}, "η_in_HSE06": 0.51}, {"nucleus": "¹⁷⁷Hf", "count": 1, "place_Å": "-3.45 -2.00 0.27", "from_the_nearest_atom_with_the_most_spin_Å": 3.39, "neighbours": "7 O at 2.02 to 2.26 Å", "spin_on_each_atom": {"HSE06": 0.009, "DD-PBE0": 0.009, "r²SCAN": 0.01, "PBEsol": 0.011}, "spin_in_its_sphere_in_HSE06": {"p": 0.001, "d": 0.008}, "isotropic_a_MHz": {"HSE06": 15.3, "DD-PBE0": 15.7, "r²SCAN": 15.2, "PBEsol": 17.7}, "axial_b_MHz": {"HSE06": 1.01, "DD-PBE0": 1.03, "r²SCAN": 0.92, "PBEsol": 1.07}, "principal_values_in_HSE06_MHz": [17.4, 14.5, 14.2], "axis_of_b_in_HSE06": "0.86 0.43 -0.27"}], "agreement_between_methods": {"about": "Each is against HSE06. The overlap is 1 − Σ|s − s′|/Σ(|s| + |s′|) over all atoms, and is 1 where their spins are the same. The counts and the mean are over the shells above that have a principal value of 5 MHz or more in HSE06, and the mean is of the changes' sizes, in the principal value whose axis lies nearest to that of HSE06's largest. DD-PBE0 has nearly HSE06's share of exact exchange in this host, so their agreement is little test.", "DD-PBE0": {"overlap_of_the_atoms'_spins": 1.0, "shells_with_the_same_sign_of_a": "8 of 8", "same_strongest_shell": true, "mean_change_in_the_largest_principal_value_percent": 1}, "r²SCAN": {"overlap_of_the_atoms'_spins": 0.99, "shells_with_the_same_sign_of_a": "8 of 8", "same_strongest_shell": true, "mean_change_in_the_largest_principal_value_percent": 3}, "PBEsol": {"overlap_of_the_atoms'_spins": 0.95, "shells_with_the_same_sign_of_a": "8 of 8", "same_strongest_shell": true, "mean_change_in_the_largest_principal_value_percent": 6}}, "host_crystal": {"space_group": "Pca2_1", "primitive_cell_Å": ["0.0000 5.0301 0.0000", "0.0000 0.0000 5.0588", "5.2461 0.0000 0.0000"], "supercell_matrix": [[-2, 1, -1], [1, -2, -1], [-1, -2, 1]], "nearest_image_Å": 12.4}, "run_times": ["a rough start in PBEsol or PBEsol+U, an HSE06 relaxation, and the couplings in HSE06 and then in the three other methods, in VASP (144 atoms): 7,925 s on 16 vCPUs (AMD EPYC)."]}